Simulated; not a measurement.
{"formula": "Sc4NiAl3", "space_group": "P4/mmm", "property": "Bader charges", "method": {"name": "r²SCAN, with Bader's analysis of the density", "program": "our DFT code", "known_error": "In our tests on over 100 crystals, our DFT code's and VASP's mean charges of an element differed by 0.01 e in the median, and by about 0.3 e at most, in perchlorates, where our DFT code's match a calculation with all the electrons."}, "notes": ["Sites are numbered by element in the order of the structure's list, and are given only where an element's atoms differ by 0.05 e or more.", "A Bader charge is not an oxidation state: in a salt it's usually smaller, and in an alloy it also counts how the atoms share the space.", "Our own script averages the atoms' charges, and gives any maximum of the density on a bond between two like atoms of a non-metal or metalloid to those atoms.", "Electrons between the atoms, as in an electride, count as an atom's unless the density has a maximum there."], "structure": {"cell": {"a": 3.288, "c": 13.534}, "sites": [["Sc", "2g", 0, 0, 0.1094], ["Sc", "2g", 0, 0, 0.3695], ["Ni", "1c", 0.5, 0.5, 0], ["Al", "1d", 0.5, 0.5, 0.5], ["Al", "2h", 0.5, 0.5, 0.2399]], "relaxed_in": "r²SCAN", "starting_structure": "a calculated one from the Alexandria database"}, "values": {"mean_charges_e": {"Sc": 1.35, "Ni": -1.66, "Al": -1.24}, "charges_of_unlike_sites_e": {"Sc1": 1.41, "Sc2": 1.28}, "mean_basin_volumes_Å3": {"Sc": 12.1, "Ni": 22.1, "Al": 25.3}}, "ground_state": {"method": "r²SCAN", "program": "our DFT code", "energy_above_hull_meV_per_atom": 54, "magnetic_order": "none"}, "run_times": {"this_property": ["Our DFT code, r²SCAN single point with Bader charges (8 atoms, 676 k-points): 17 s on 4 vCPUs (Intel Xeon)."]}}